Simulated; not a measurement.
{"formula": "NaTi8O13", "space_group": "P1", "property": "effective masses", "method": {"name": "r²SCAN+U without spin–orbit coupling or phonons, as the bare bands' conductivity masses, averaged over each edge's carriers at 300 K", "program": "The DFT code and BoltzTraP2 26.3.1"}, "notes": ["A carrier's mass is the harmonic mean over directions.", "The distance to the next band is the least at one k-point, among the states within 0.1 eV of the edge.", "The moments are held in their order, which a real crystal may have lost at 300 K. Another order, even of nearly the same energy, can halve or double a heavy mass.", "Values are capped at 50 mₑ. A heavier mass is only rough, and the interpolation's noise can make it far too light.", "These masses can depend strongly on the U, and with the same U two codes differed by a quarter in one of our tests. Real carriers in such a crystal may hop as small polarons, which are left out.", "The remaining notes are on the crystal's structure and ground state.", "r²SCAN+U can choose the wrong magnetic order, or give one to a crystal that really has none.", "A U can give moments to a compound with one d electron that really has none, as it does the metal SrVO₃, and VO₂, whose ions really pair.", "With a U, an order of the d orbitals can distort a crystal far more than it really does."], "caution": "Some of these results are doubtful; see the notes after them.", "values": {"electron_mass_mₑ": 7.3, "electron_masses_by_direction_mₑ": {"along b": 2.9, "at 24° from [1−11]": 28, "at 17° from [10−1]": 33}, "electron_density_of_states_mass_mₑ": 6.3, "effective_density_of_conduction_states_at_300_K_per_cm3": 3.9e+20, "distance_to_the_next_conduction_band_of_its_spin_eV": 0.08, "hole_mass_mₑ": "over 50", "hole_masses_by_direction_mₑ": {"at 14° from b": "over 50", "at 11° from the normal to the ab plane": "over 50", "at 7° from a": "over 50"}, "hole_density_of_states_mass_mₑ": 21, "effective_density_of_valence_states_at_300_K_per_cm3": 2.5e+21, "distance_to_the_next_valence_band_of_its_spin_eV": 0.11}, "structure": {"cell": {"a": 6.502, "b": 6.518, "c": 6.606, "alpha": 74.38, "beta": 74.8, "gamma": 75.14}, "sites": [["Na", "1a", 0, 0, 0], ["Ti", "1a", 0.2569, 0.4062, 0.5875], ["Ti", "1a", 0.322, 0.2176, 0.1708], ["Ti", "1a", 0.452, 0.8091, 0.5172], ["Ti", "1a", 0.5265, 0.6293, 0.1263], ["Ti", "1a", 0.6407, 0.348, 0.7806], ["Ti", "1a", 0.7279, 0.1621, 0.405], ["Ti", "1a", 0.862, 0.7533, 0.7167], ["Ti", "1a", 0.9129, 0.5435, 0.3129], ["O", "1a", 0.0118, 0.2222, 0.2719], ["O", "1a", 0.1798, 0.7167, 0.628], ["O", "1a", 0.237, 0.5143, 0.2531], ["O", "1a", 0.3227, 0.2879, 0.8847], ["O", "1a", 0.4003, 0.1329, 0.4943], ["O", "1a", 0.4043, 0.9082, 0.2034], ["O", "1a", 0.5555, 0.6731, 0.8073], ["O", "1a", 0.5822, 0.4869, 0.4549], ["O", "1a", 0.6233, 0.2917, 0.1038], ["O", "1a", 0.7711, 0.069, 0.7204], ["O", "1a", 0.7762, 0.8409, 0.4141], ["O", "1a", 0.8447, 0.673, 0.0411], ["O", "1a", 0.9404, 0.4415, 0.6398]], "relaxed_in": "r²SCAN+U (U = 1.4 eV on Ti)", "starting_structure": "a calculated one from the Materials Project"}, "ground_state": {"method": "r²SCAN+U", "program": "dft", "energy_above_hull_meV_per_atom": 39, "magnetic_order": "antiferromagnetic"}, "notes_on_the_results": {"notes": ["Holes: 170 mₑ at 14° from b, 520 at 11° from the normal to the ab plane and 880 at 7° from a, with a harmonic mean of 330. Their density-of-states mass, with all bands and valleys, is 21.5 mₑ. At the edge's own wavevector, the next band of its spin lies 0.12 eV lower. Among the states within 0.1 eV of the edge, that vertical distance falls to about 0.11 eV.", "The gap of these bands, 0.90 eV, is well under HSE06's, 1.60, but HSE06 can overstate the gaps of such compounds, so either may be the nearer.", "The magnetic cell is twice as large as the crystal's primitive cell. That folds the bands, so the next band can be the same one, brought from another wavevector.", "The remaining notes are on the crystal's structure and ground state.", "The crystal's relaxation began in space group R-3 with 22 atoms in the primitive cell, and didn't keep that symmetry.", "Against the structure on which the magnetic orders were first compared, the lowest one's relaxation strains the crystal by up to 1.8% and shifts atoms by up to 0.56 Å."], "on_the_method": {"known_error": "We have no test on magnets or on bands as narrow as its electrons' and holes', whose masses depend strongly on the functional and the U, and whose real carriers often hop as small polarons."}}, "run_times": {"this_property": ["r²SCAN+U single point with band energies, 4 runs (44 atoms, 90 k-points, spin-polarised): from 2.2 min (bands at 58 k-points) to 6.5 min (bands at 320 k-points) on 16 vCPUs (AMD EPYC), summing to 21 min.", "BoltzTraP2, band interpolation and Boltzmann transport (44 atoms, 22 bands, 232 irreducible k-points): 8 s on 4 vCPUs (AMD EPYC).", "Together these used 5.6 vCPU-hours."]}}